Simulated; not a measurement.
{"what": "The passage of one Cr atom through monolayer h-BN with no defect, at 6% biaxial tension.", "series": ["Metals through monolayer h-BN with no defect, at 6% biaxial tension (the metal changes)", "Cr through monolayer h-BN with no defect, under biaxial tension (the strain changes)"], "method": "Plane-wave PAW DFT in our DFT code, with a smooth cutoff about 510 eV, Gaussian smearing of 0.01 eV, a dipole correction and a search for lower electronic states at each minimum and top. Structures, and every value that names no other method, are from r²SCAN+rVV10 on Γ alone, at its own lattice constant. The values of HSE06+rVV10, rev-vdW-DF2, RPBE are single points at those structures, and not their own minima or saddles. HSE06's rVV10 has our DFT code's own fitted damping. RPBE has no dispersion. The periodic cell is neutral, with one guest, and the sheet free-standing, with no substrate, metal film or field. Energies are static, with no zero-point or thermal terms, and with collinear spin and no spin–orbit coupling.", "search": "The learned potential PET-MAD-S 1.6 proposed the structures: it dropped the atom on up to ten spots of each face (or of one, where they're alike) and put it at 16 random places in the sheet, all within 2.3 Å of the cell's middle, and relaxed 6 ways through, of which 2 had their minima relaxed in DFT. The minima and tops given here were then relaxed in r²SCAN+rVV10, with every atom free and the cell fixed, the tops by a climbing elastic band. The atom was also dropped on any of the usual sites that those lacked in r²SCAN+rVV10 itself. The path is the lowest over all those hops, which may be joined through copies by symmetry. Hops that looked far lower than the highest weren't climbed. No path was tried on which the atom stays behind in place of one of the sheet's, so a lower route may exist.", "lab_check": "The barriers are unchecked, as we found no measured one for a metal's passage through a known opening. Against related measurements, mostly on supported sheets or bulk crystals, r²SCAN+rVV10 missed two of our marks. Taking a top under the free atom's energy plus 0.3 eV as passable, it gave 4 of 5 reported outcomes (3 of them inferred with DFT's help), but not the only one that was blocked, Au at bilayer silica. For K on graphene it gave a binding 46% (0.46 eV) stronger, and a height just over 7% lower, than those on graphite, against marks of 25% and 7%. It met our marks on 6 bond lengths in graphene's holes (1.2% off on average; 4 are EXAFS fits of N-doped carbon powders) and on adatoms' sites and magnetism (5 of 6 right, but not Co's site).", "known_errors": "The search can miss a lower path or minimum. A second one, with other random starts and twice the effort, moved 5 of 58 random cases' barriers by over 0.1 eV: one down by 0.4 eV (53%), and four up by 8 to 14%. Another learned potential led DFT to a barrier over 0.1 eV lower in 2 of 27 (by 4 to 5%), and to such a deeper minimum in 1 of 28 (by 7% of its binding). Cells about twice as large moved 10 barriers by 0.05 eV on average (1.5% of their mean, but 45% of the smallest), and their binding energies by up to 7%, though the cases that depend most on the k-mesh weren't among them. In 4 cases VASP, on the same structures, differed by up to 0.02 eV in the barrier (at most 8%) and up to 0.13 eV in the binding energy (29% of that one).", "definitions": "A minimum counts if the guest has pulled none of the sheet's atoms from its place, or else only where no other was found. A landing is the lowest such one that an atom dropped from that side relaxed into, which can lie within the sheet, or at which the proposed paths stopped at over 0.5 Å from the middle on that side, if the way from there has the same top. A barrier is the path's top over that landing, so it leaves out the energy to get away again afterwards. The binding energy is the free atom's and the empty sheet's, less that of the deepest minimum that counts, which needn't lie on the path. A height is over the sheet's middle plane, as that lies about the atom. The solid metal is antiferromagnetic bcc Cr.", "empty_sheet": {"cell": "B36N36", "unstrained_lattice_constant_A": 2.499, "faces_are_alike": true, "widest_straight_channel_radius_to_the_nuclei_A": 1.53, "buckling_A": 0.0, "cell_moment_muB": {"r²SCAN+rVV10": 0.0, "HSE06+rVV10": 0.0, "rev-vdW-DF2": 0.0, "RPBE": 0.0}, "highest_filled_and_lowest_empty_level_from_the_upper_vacuum_eV": {"r²SCAN+rVV10": [-6.24, -1.36], "HSE06+rVV10": [-6.78, -1.17]}}, "free_atom_moment_muB": {"r²SCAN+rVV10": 6.0, "HSE06+rVV10": 6.0, "rev-vdW-DF2": 6.0, "RPBE": 6.0}, "outcome": "In r²SCAN+rVV10 the cell's moment is 6 μB at the upper landing and 2 at the top, so the barrier assumes that the spin changes freely on the way.", "energies": {"barrier_from_above_eV": {"r²SCAN+rVV10": 4.04, "HSE06+rVV10": 4.3, "rev-vdW-DF2": 3.64, "RPBE": 4.18}, "binding_energy_eV": {"r²SCAN+rVV10": 0.34, "HSE06+rVV10": 0.24, "rev-vdW-DF2": 0.33, "RPBE": -0.07}, "top_over_the_free_atom_eV": {"r²SCAN+rVV10": 3.7, "HSE06+rVV10": 4.06, "rev-vdW-DF2": 3.32, "RPBE": 4.25}, "deepest_minimum_over_the_solid_metal_eV": {"r²SCAN+rVV10": 3.41}, "top_over_the_solid_metal_eV": {"r²SCAN+rVV10": 7.45}}, "agreement": {"barrier_from_above": "The 4 functionals span 0.66 eV (16% of r²SCAN+rVV10's value), and agree on the sign.", "binding_energy": "The 4 functionals span 0.41 eV (121% of r²SCAN+rVV10's value), and differ in sign.", "top_over_the_free_atom": "The 4 functionals span 0.93 eV (25% of r²SCAN+rVV10's value), and agree on the sign."}, "rates": {"about": "log₁₀ of the passages a second of an atom at the upper landing, by Arrhenius's law with an assumed, and not calculated, attempt frequency of 10¹³ per second. It leaves out getting away on the far side, and the atom's leaving by easier ways.", "at_100_C": {"r²SCAN+rVV10": -41.6, "HSE06+rVV10": -45.1, "rev-vdW-DF2": -36.2, "RPBE": -43.5, "spread_in_decades": 8.9}, "at_400_C": {"r²SCAN+rVV10": -17.2, "HSE06+rVV10": -19.2, "rev-vdW-DF2": -14.3, "RPBE": -18.3, "spread_in_decades": 4.9}}, "landing_from_above": {"height_A": 2.44, "nearest_neighbours_A": {"N": [2.44]}, "guest_hirshfeld_moment_muB": 5.55, "guest_bader_charge_e": 0.15, "largest_move_of_a_sheet_atom_A": 0.02, "cell_moment_muB": {"r²SCAN+rVV10": 6.0, "HSE06+rVV10": 6.0, "rev-vdW-DF2": 6.0, "RPBE": 6.0}, "highest_filled_and_lowest_empty_level_from_the_upper_vacuum_eV": {"r²SCAN+rVV10": [-3.72, -1.83], "HSE06+rVV10": [-3.96, -1.73]}}, "top_of_the_path": {"height_A": -0.24, "nearest_neighbours_A": {"N": [1.86, 1.87, 2.19], "B": [1.9, 1.94, 2.25]}, "guest_hirshfeld_moment_muB": 2.06, "guest_bader_charge_e": 1.08, "sheet_bonds_opened": ["B–N from 1.53 to 2.83 Å", "B–N from 1.53 to 2.65 Å"], "largest_move_of_a_sheet_atom_A": 1.03, "cell_moment_muB": {"r²SCAN+rVV10": 2.0, "HSE06+rVV10": 2.0, "rev-vdW-DF2": 2.0, "RPBE": 2.0}, "highest_filled_and_lowest_empty_level_from_the_upper_vacuum_eV": {"r²SCAN+rVV10": [-4.42, -3.49], "HSE06+rVV10": [-5.02, -2.75]}, "energy_of_bending_the_sheet_alone_eV": 7.35}, "path": {"about": "From above to below, in r²SCAN+rVV10. Energies count from the landing from above, and the images' include the smearing's entropy.", "steps": [{"minimum_eV": 0.0, "height_A": 2.44, "nearest_neighbours_A": {"N": [2.44]}}, {"hop": "climbed", "top_eV": 3.04, "images_height_A": [2.44, 2.36, 1.77, 1.18, 1.01, 0.91], "images_eV": [0.0, 0.02, 1.17, 3.04, 2.97, 2.9], "images_cell_moment_muB": [6.0, 6.0, 6.0, 2.0, 2.0, 2.0]}, {"minimum_eV": 2.9, "height_A": 0.91, "nearest_neighbours_A": {"N": [1.89, 1.9], "B": [1.92, 2.04, 2.33]}}, {"hop": "climbed", "top_eV": 4.04, "images_height_A": [0.91, 0.56, -0.24, -0.97, -1.15, -1.62, -2.34, -2.36, -2.44], "images_eV": [2.9, 3.23, 4.04, 3.34, 3.08, 1.87, 0.02, 0.02, 0.0], "images_cell_moment_muB": [2.0, 2.0, 2.0, 2.0, 2.0, 6.0, 6.0, 6.0, 6.0]}, {"minimum_eV": 0.0, "height_A": -2.44, "nearest_neighbours_A": {"N": [2.44]}}], "higher_paths_tops_eV": [4.19]}, "structures": {"about": "Cartesian positions in Å, from r²SCAN+rVV10, of the guest and of 24 of the sheet's atoms about its way.", "cell": [[15.896, 0.0, 0.0], [-7.948, 13.767, 0.0], [0.0, 0.0, 14.0]], "empty": ["B 0.00 1.53 0.00", "N 1.32 0.76 0.00", "B -1.32 3.82 0.00", "N 0.00 3.06 0.00", "B 2.65 -3.06 0.00", "B 1.32 -0.76 0.00", "N 2.65 -1.53 0.00", "B 2.65 1.53 0.00", "N 3.97 0.76 0.00", "B 1.32 3.82 0.00", "N 2.65 3.06 0.00", "B 3.97 -0.76 0.00", "N -3.97 0.76 0.00", "B -2.65 -3.06 0.00", "N -1.32 -3.82 0.00", "B -3.97 -0.76 0.00", "N -2.65 -1.53 0.00", "B -2.65 1.53 0.00", "N -1.32 0.76 0.00", "N -2.65 3.06 0.00", "B 0.00 -3.06 0.00", "N 1.32 -3.82 0.00", "B -1.32 -0.76 0.00", "N 0.00 -1.53 0.00"], "landing_from_above": ["Cr 0.02 -1.50 2.44", "B 0.00 1.53 0.00", "N 1.33 0.77 0.00", "B -1.33 3.83 0.00", "N 0.00 3.06 0.00", "B 2.65 -3.06 0.00", "B 1.34 -0.76 0.01", "N 2.65 -1.53 0.00", "B 2.65 1.53 0.00", "N 3.98 0.77 0.00", "B 1.33 3.83 0.00", "N 2.65 3.06 0.00", "B 3.98 -0.76 0.00", "N -3.98 0.77 0.00", "B -2.65 -3.06 0.00", "N -1.33 -3.83 0.00", "B -3.98 -0.76 0.00", "N -2.65 -1.53 0.00", "B -2.65 1.53 0.00", "N -1.33 0.77 0.00", "N -2.65 3.06 0.00", "B 0.00 -3.07 0.01", "N 1.33 -3.83 0.00", "B -1.34 -0.76 0.01", "N 0.00 -1.53 0.00"], "top_of_the_path": ["Cr 0.27 -0.39 -0.12", "B -0.02 1.84 -0.23", "N 1.25 1.18 -0.35", "B -1.39 3.95 -0.06", "N -0.06 3.27 -0.09", "B 2.79 -3.28 0.16", "B 1.61 -1.39 0.76", "N 2.91 -1.80 0.40", "B 2.62 1.66 -0.12", "N 3.93 0.76 0.01", "B 1.32 3.95 -0.06", "N 2.65 3.18 -0.05", "B 4.04 -0.83 0.13", "N -4.06 0.82 -0.06", "B -2.65 -3.05 0.02", "N -1.31 -3.88 0.08", "B -4.09 -0.72 -0.04", "N -2.79 -1.48 -0.04", "B -2.76 1.65 -0.09", "N -1.48 0.93 -0.17", "N -2.71 3.15 -0.07", "B 0.10 -3.34 0.30", "N 1.44 -4.04 0.10", "B -1.66 -0.57 -0.13", "N 0.38 -2.03 0.76"]}, "run_times": ["relaxation with r²SCAN+rVV10 in our DFT code (2 atoms): 4 s on 8 vCPUs (AMD EPYC).", "starting structures, relaxed by the learned potential PET-MAD-S 1.6 (72 atoms): 60 s on 4 vCPUs (AMD EPYC).", "r²SCAN+rVV10 relaxations in our DFT code, with searches for lower electronic states, 8 runs (72 to 73 atoms): 38 to 629 s each on 16 vCPUs (AMD EPYC, Intel Xeon).", "a search for resting places and paths, by the learned potential PET-MAD-S 1.6 (73 atoms): 424 s on 8 vCPUs (AMD EPYC).", "r²SCAN+rVV10 climbing elastic band in our DFT code, with a search for lower electronic states at its top, 3 runs (73 atoms): 786 to 1,651 s each on 16 vCPUs (AMD EPYC, Intel Xeon).", "single points in our DFT code, with searches for lower electronic states, by r²SCAN+rVV10, rev-vdW-DF2, RPBE, 4 runs (1 to 73 atoms): 37 to 181 s each on 16 vCPUs (AMD EPYC).", "HSE06+rVV10 single point in our DFT code, started from r²SCAN+rVV10's, with searches for lower electronic states, 3 runs (1 to 73 atoms): 13 to 27 s each on one H100.", "single points in our DFT code, with searches for lower electronic states, by r²SCAN+rVV10 (72 atoms): 40 s on 16 vCPUs (AMD EPYC).", "HSE06+rVV10 single point in our DFT code, started from r²SCAN+rVV10's, with searches for lower electronic states (72 atoms): 25 s on one H200.", "r²SCAN+rVV10 relaxation of the solid metal in our DFT code (2 atoms): 12 s on 8 vCPUs (AMD EPYC)."]}